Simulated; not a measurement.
{"formula": "Dy3Ga5O12", "space_group": "Ia-3d", "property": "relaxed structure and ground state", "method": {"name": "B3LYP", "program": "our DFT code", "in_general": "The crystal is relaxed with density functional theory in our DFT code, a plane-wave PAW code, using B3LYP, a hybrid functional that was fitted to molecules, with a fifth of exact exchange, with spin. DFT starts from a learned potential's guess (PET-MAD or PET-OMat) where that lies near the starting structure, and from the starting structure too where the guess goes far. A few collinear magnetic orders are tried wherever a moment survives, and the relaxation keeps the starting symmetry unless such an order lowers it. All this is at 0 K, for perfectly ordered crystals, without zero-point energy, spin–orbit coupling, a Hubbard U or long-range dispersion forces. Here r²SCAN relaxes each crystal first and searches its magnetic orders. B3LYP then relaxes it again on a coarser k-mesh, and its energy is corrected to the usual mesh by the change that r²SCAN shows between the two. In HSE06, where we tested it, that leaves an error of about 2 meV per atom in an insulator, and up to 20 in a metal. Where both functionals give a crystal no moments and a gap of over 0.15 eV, and r²SCAN shows that the coarser mesh displaces its structure, that is corrected in the same way.", "caveats": ["Holding 4f in the core can leave false steps in formation energy against La and Lu, which keep it in the valence. We haven't measured them in B3LYP. A frozen 4f shell overstates the lanthanides' contraction. In our r²SCAN tests against measured cells, insulators' volumes were typically 2% too large with Pr or Nd and 1 to 2% too small with Dy to Tm, against 0.5% too large with Y, La or Lu.", "Our PAW files hold the 4f electrons of Dy in the core, as those of a trivalent ion, so its 4f moments and levels are left out unless a method treats that shell by name."]}, "notes": ["Dy is calculated as trivalent, with its 4f electrons held in the core, so their moment and levels are left out. Its PAW file is pslibrary's, regenerated by Quantum ESPRESSO 7.5's atomic code with an added f projector that was set by agreement with VASP.", "Holding 4f in the core can leave false steps in formation energy against La and Lu, which keep it in the valence. We haven't measured them in B3LYP. A frozen 4f shell overstates the lanthanides' contraction. In our r²SCAN tests against measured cells, insulators' volumes were typically 2% too large with Pr or Nd and 1 to 2% too small with Dy to Tm, against 0.5% too large with Y, La or Lu."], "values": {"volume_Å3_per_atom": 11.87, "density_g_per_cm3": 7.19, "formation_energy_eV_per_atom": -2.775, "band_gap_eV": 5.43, "least_direct_gap_eV": 5.43, "magnetic_order_without_4f_moments": "none"}, "structure": {"cell": {"a": 12.385}, "sites": [["Dy", "24c", 0.125, 0, 0.25], ["Ga", "16a", 0, 0, 0], ["Ga", "24d", 0.375, 0, 0.25], ["O", "96h", 0.0274, 0.0547, 0.6503]], "relaxed_in": "B3LYP", "starting_structure": "a measured one from the Crystallography Open Database", "before_relaxation": {"space_group": "Ia-3d", "cell": {"a": 12.306}, "sites": [["Dy", "24c", 0.125, 0, 0.25], ["Ga", "16a", 0, 0, 0], ["Ga", "24d", 0.375, 0, 0.25], ["O", "96h", 0.0278, 0.0549, 0.6499]]}}, "measured": ["Measured at 300 K: a = 12.306 Å (Patzke et al., Zeitschrift für Kristallographie - New Crystal Structures 214, 143, 1999; COD 8101510). The relaxed volume is 1.9% larger. In the measured cell, the relaxed fractional coordinates put every atom within 0.01 Å of its measured place."], "notes_on_the_results": {"notes": ["Relaxed Dy₃Ga₅O₁₂: space group Ia-3d, 80 atoms in the primitive cell, 11.87 Å³ per atom, 7.19 g/cm³", "Neighbours: Dy has 8 O (4 at 2.35 and 4 at 2.46 Å). Ga1 has 6 O at 2.01 Å [GaO₆ octahedron, angles 84 to 96°]. Ga2 has 4 O at 1.86 Å [GaO₄ tetrahedron, angles 99 to 115°]. O has 2 Ga at 1.86 and 2.01 Å (127° apart) and 2 Dy at 2.35 and 2.46 Å. The shortest Dy–Ga distance is 3.10 Å, Ga–Ga 3.46 Å and Dy–Dy 3.79 Å.", "Formation energy: −2.775 eV per atom, from hcp Dy (space group P6_3/mmc, with weak antiferromagnetic 5d moments in B3LYP), α-Ga (space group Cmce) and O₂ molecules.", "Magnetism: no moments. Dy's 4f moment is left out, since its 4f electrons are held in the core.", "r²SCAN had relaxed the crystal to 11.54 Å³ per atom.", "Band gap (B3LYP): 5.43 eV, direct, at Γ. On this structure r²SCAN's gap is 4.02 eV, and direct."]}, "run_times": {"this_calculation": ["The learned potential PET-OMat, first guess at the structure, which DFT may not use (80 atoms): 10 s on 4 vCPUs (AMD EPYC).", "Our DFT code, r²SCAN single point, 3 runs (80 atoms): from 19 s to 27 s (both of those: 4×4×4 k-mesh) on 16 vCPUs, summing to 67 s.", "Our DFT code, r²SCAN single point (80 atoms, 2×2×2 k-mesh): 18 s on 4 vCPUs (AMD EPYC).", "Our DFT code, r²SCAN relaxation (80 atoms, 3×3×3 k-mesh, 5 steps): 15 s on 16 vCPUs (AMD EPYC).", "Our DFT code, B3LYP relaxation (80 atoms, 2×2×2 k-mesh, 5 steps): 9.6 min on 32 vCPUs (AMD EPYC).", "Our DFT code, r²SCAN single point with band energies, 3 runs (80 atoms, 3×3×3 k-mesh): from 10 s (bands at 2 k-points) to 13 s (bands at 8 k-points) on 16 vCPUs (AMD EPYC), summing to 36 s.", "Our DFT code, B3LYP single point (80 atoms, 2×2×2 k-mesh): 1.8 min on 32 vCPUs (AMD EPYC).", "Together these used 6.6 vCPU-hours."]}}